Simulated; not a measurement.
{"formula": "Zr3O", "space_group": "P6_322", "property": "surface energy and work function", "of": {"face": "(1 1 -2 1)", "terminations": ["3 Zr, with O at 0.21 Å beneath it as cut", "O, with 3 Zr at 1.03 Å beneath it as cut"]}, "method": {"name": "r²SCAN on a slab", "program": "dft", "known_error": "In our r²SCAN tests, work functions were 0.2 eV too low on average and up to 0.7 (37 faces of 16 crystals), and five elements' mean surface energies within 21% of measurement; compounds' are untested."}, "notes": ["The surface stress is rough: in our test on one face of a metal, it went from 0.8 to 1.9 N/m with the mesh and the thickness.", "The cut breaks 36.3 Zr–Zr (3.17 to 3.33 Å) and 8.6 Zr–O (2.27 Å) bonds per nm², for the two new faces together.", "The slab's two sides differ, so its energy and stress are their means, and any pair of numbers is in the order of the terminations.", "The slab is bare and stoichiometric. A learned potential (PET-OMat) chose its cut and starting positions, from which r²SCAN relaxed it, with its middle held. A reconstruction may have been missed, and no other thickness was tried.", "The remaining notes are on the crystal's structure and ground state.", "A real form can lie above another if it is made at high pressure or temperature. DFT can also misrank two forms, as r²SCAN puts rutile above anatase, and hcp Co above bcc."], "values": {"mean_surface_energy_J_per_m2": 1.78, "work_function_eV": [3.79, 3.56], "mean_tensile_surface_stress_averaged_over_directions_N_per_m": 1.8, "outer_atoms_move_out_from_slab_middle_A": [{"Zr": -0.11}, {"O": -0.3}]}, "structure": {"cell": {"a": 5.65, "c": 5.197}, "sites": [["Zr", "6g", 0.3399, 0, 0], ["O", "2c", "1/3", "2/3", 0.25]], "relaxed_in": "r²SCAN", "starting_structure": "a calculated one from the Materials Project", "slab": {"atoms": 40, "thickness_A": 12.4, "surface_cell": {"a": 7.68, "b": 7.68, "gamma": 79.2}}}, "ground_state": {"method": "r²SCAN", "program": "dft", "energy_above_hull_meV_per_atom": 7, "magnetic_order": "none"}, "notes_on_the_results": {"notes": ["Another cut of this face gives 1.77 J/m², as the mean of its two sides.", "The remaining notes are on the crystal's structure and ground state.", "The crystal lies 7 meV per atom above another structure of this formula, a measured one (COD 1535864) in space group R-3c."]}, "run_times": {"this_property": ["The learned potential PET-OMat, first guess at the structure, which DFT may not use (8 atoms): 11 s on 4 vCPUs (Intel Xeon).", "The learned potential PET-OMat, screening and relaxations of candidate slabs, 3 runs (at most 112 atoms): from 32 s (1 face) to 4.1 min (13 faces) on 16 vCPUs, summing to 5.6 min.", "r²SCAN relaxation in a fixed cell, 6 runs (cell with vacuum): from 26 s (24 atoms, 49 k-points, 5 steps) to 4.8 min (80 atoms, 15 k-points, 7 steps) on 16 vCPUs (AMD EPYC), summing to 10 min.", "r²SCAN single point, 8 runs: from 36 s (24 atoms, 110 k-points, cell with vacuum) to 5.2 min (80 atoms, 32 k-points, cell with vacuum) on 16 vCPUs, summing to 14 min.", "r²SCAN single point, 3 runs (8 atoms): from 23 s (1,300 k-points) to 94 s (1,728 k-points) on 4 vCPUs (AMD EPYC), summing to 3.3 min.", "Together these used 8.3 vCPU-hours.", "These runs were for 6 cuts of its faces together."]}}